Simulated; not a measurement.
{"fragment": "OH", "formula": "HO", "covered_by": "F*, 12 in the cell, or 10.7 a nm²", "face": "Mo(110)", "about": "Part of a network of reactions for the thermal atomic layer deposition of Mo on itself. The slab was cut from the crystal at rev-vdW-DF2's lattice (a = 3.149 Å), and is 6.7 Å thick, with its lowest 50% of atoms held. In rev-vdW-DF2's tests of this slab with Cl, CO and an adatom, a finer k-mesh than the energies' moved an energy of adsorption by up to 0.03 eV (1.5%), a wider cell (where the site was the same) by 0.02 eV (0.8%), and more held layers by 0.02 eV (0.9%), where the percentages are of those energies' mean size. ", "method": "Plane-wave PAW DFT in our DFT code. rev-vdW-DF2 made the structures and vibrations, from starts that learned potentials proposed, and r²SCAN+rVV10, optB88-vdW and RPBE are single points on those structures. optB88-vdW is close kin to rev-vdW-DF2, so their agreement shows little. RPBE has no dispersion, so it binds large fragments too weakly, to the slab and to each other. A star marks what is adsorbed. Energies are electronic, with no zero-point energy unless they say so. PET-MAD ran with D3 dispersion. The slab is Mo64, with its lowest 32 atoms held, in a cell of 1.12 nm² by 22.5 Å, with a dipole correction. Its k-mesh is 2×2 shifted for structures and 3×3 for energies, which are extrapolated from a Gaussian smearing of 0.2 eV. Each energy had a search for lower electronic states. rev-vdW-DF2's also tested for a magnet, and the other methods have spin only where it found one. In a bond or a structure the slab's atoms are marked (s) and the layer's (l), and z is from the slab's highest atom under the layer alone. Atoms count as bonded within 1.22 times the sum of their covalent radii plus 0.1 Å, and hollows of different stacking aren't told apart. Wavenumbers are with the slab held still, so by the reduced mass the stretch of a bond to one of its atoms is too low, by up to about half where that atom is much the lighter. The layer is held still too, so the stretch of a heavy atom's bond to one of its light atoms can be several times too low. The layer's copies are spectators, and whatever the equation names is added to them. Every structure has that same count, which stay whole on the slab but are arranged anew, and its energy is taken against the layer alone, as its own search arranged it, which needn't be the lowest way. What is added can squeeze the spectators into the rest of a small cell, which can cost more than on a wide face at this coverage. Only a metal atom that is added, bare or in a complex, may bond to spectators, and not if one of its ligands is their like. Any other bond to one counts as another species, and so as another step. Whether such a layer would form, or last at a process's temperature, isn't tested here.", "the_layer_alone_in_rev-vdW-DF2": {"copies_by_their_bonds": {"F to 3 Mo": 8, "F to 2 Mo": 4}}, "known_errors": ["Against 9 binding energies of H, O and small molecules on Ru, Rh and Ir, derived from measurements, the mean absolute error was 0.33 eV (29% of the mean size) in rev-vdW-DF2, 0.49 (43%) in r²SCAN+rVV10, 0.33 (29%) in optB88-vdW and 0.29 (25%) in RPBE. In rev-vdW-DF2, all of them were too strong. RPBE's error is mostly that of NH₃ and two alkanes, which it binds too weakly or not at all. In rev-vdW-DF2, 7 differences between them of over 0.2 eV (0.61 on average) were 25% off, and 100% had the right sign. So rev-vdW-DF2 missed our pass mark (0.2 eV and 25%, with differences under 50% off and 85% right in sign). Trends between faces are barely tested. No measured case had a halogen, a precursor or a large ligand, or was on Mo or a compound.", "That check is of clean faces. Among spectators only two values were checked, water's binding among O on Ru and CO's barrier to burning among O on Rh (with 0.44 of a layer, against the measured 0.5), and the mean absolute error was 0.18 eV (20% of the mean size) in rev-vdW-DF2, 0.33 (37%) in r²SCAN+rVV10, 0.18 (21%) in optB88-vdW and 0.27 (30%) in RPBE. These are too few for a pass.", "A lower arrangement may exist. A fragment that is no step's reactant has seldom had such a start.", "Of 161 random states and tops on covered faces, a search twice as long from another seed found one lower by over 0.1 eV for 29 (18%), by 1.12 eV at most, and only a higher one for 25. It found one for 1 of the 2 that had none.", "In 14 random cases with no spin in the narrower cells, VASP's r²SCAN+rVV10 gave the saddles' heights over their two ends within 0.008 eV of this program's on average (1.0% of their mean size), and 0.04 eV at worst."], "search": "The learned potential PET-MAD relaxed 56 starts, and then 32 changes to the lowest. Another learned potential relaxed the lowest again. DFT relaxed 5 of the proposed structures.", "reaction": "H2O(g) → OH* + 0.5 H2(g)", "its_energy_eV": {"covered": {"rev-vdW-DF2": -1.34, "r²SCAN+rVV10": -1.53, "optB88-vdW": -1.37, "RPBE": -0.78, "range": "0.75 eV, 60% of their mean size (0.19 eV without RPBE)", "signs": "agree"}, "clean": {"rev-vdW-DF2": -1.41, "r²SCAN+rVV10": -1.56, "optB88-vdW": -1.47, "RPBE": -0.88}}, "rise_from_the_clean_face_eV": {"rev-vdW-DF2": 0.08, "r²SCAN+rVV10": 0.03, "optB88-vdW": 0.1, "RPBE": 0.1, "range": "0.07 eV, of values near zero (0.07 eV without RPBE)", "signs": "too near zero to tell"}, "in_rev-vdW-DF2": {"bonded": "O to 3 Mo", "bonded_on_the_clean_face": "O to 3 Mo", "bonds_to_the_slab_Å": {"O1–Mo(s)": [2.1, 2.18, 2.21]}, "own_bonds_Å": {"O1–H2": 0.98}, "bader_charge_e": -0.55, "bader_charges_e": {"O1": -1.15, "H2": 0.6}, "work_function_eV": {"the_layer_alone": 5.59, "with_it": 5.31}, "wavenumbers_cm-1": "266 313 467 611 651 3580", "to_the_nearest_spectators_Å": ["O1–F(l) 2.73", "O1–F(l) 2.77", "O1–F(l) 2.93"], "structure_Å": "O1 0.00 0.00 1.38; H2 -0.09 0.09 2.35; Mo(s) -0.29 -1.73 0.03; Mo(s) -1.32 0.84 -0.03; Mo(s) 1.39 0.99 0.02; F(l) -2.72 0.19 1.51; F(l) 2.69 0.62 1.62; F(l) -1.01 2.75 1.40"}, "run_times": ["a search for a fragment's layers with the learned potential PET-MAD (90 atoms): 5,253 s on 16 vCPUs (AMD EPYC).", "anneals by molecular dynamics, and relaxations with a learned potential, and not DFT (76 atoms): 202 s on one shared H100.", "relaxations with a learned potential, and not DFT, 2 runs (76 to 78 atoms): 1 to 2 s each on one shared H100.", "rev-vdW-DF2 relaxation of a slab in our DFT code, 10 runs (76 to 78 atoms): 44 to 214 s each on 16 vCPUs (AMD EPYC).", "rev-vdW-DF2 single point on a slab in our DFT code, with a search for lower electronic states, 3 runs (76 to 78 atoms): 23 to 479 s each on 16 vCPUs (AMD EPYC).", "a search for a fragment's poses with the learned potential PET-MAD (66 atoms): 62 s on 16 vCPUs (AMD EPYC).", "a search for a fragment's poses among spectators with the learned potential PET-MAD (78 atoms): 342 s on 16 vCPUs (AMD EPYC).", "r²SCAN+rVV10 single point on a slab in our DFT code, with a search for lower electronic states, 2 runs (76 to 78 atoms): 183 to 252 s each on 16 vCPUs (AMD EPYC, Intel Xeon).", "optB88-vdW single point on a slab in our DFT code, with a search for lower electronic states, 2 runs (76 to 78 atoms): 45 to 69 s each on 16 vCPUs (AMD EPYC).", "RPBE single point on a slab in our DFT code, with a search for lower electronic states, 2 runs (76 to 78 atoms): 31 to 48 s each on 16 vCPUs (AMD EPYC).", "rev-vdW-DF2 force constants of an adsorbate by finite differences in our DFT code (78 atoms): 212 s on 16 vCPUs (AMD EPYC)."]}